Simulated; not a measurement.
{"formula": "Na2NiInO4", "space_group": "P2/m", "property": "orbital make-up of the electronic states", "method": {"name": "r²SCAN+U (U = 2.4 eV on Ni), with Löwdin's projections of the states", "program": "our DFT code", "known_error": "In our tests on eleven compounds of Cr to Ni, VASP's U, which acts on other orbitals than our DFT code's, gave the d states 1 to 9 points more of the valence edge, in one made the lowest empty state another band's, and moved the d states' centre up by up to 0.4 eV and the anion's p down by up to 0.6 in the five where those were compared, while another choice of orbitals often changes a share by 10 to 60% of itself."}, "notes": ["Our DFT code projects the states on free atoms' orbitals, made orthogonal by Löwdin's method, and our own script averages over energy, so counts and shares are approximate.", "A shell's centre is the mean energy of the middle 80% of its filled states, over all its element's atoms, and its marks are the means around their 10% and 90% points. Its count includes its share of the bonds, so a formally empty shell has one too.", "What a shell has below the lowest energy that is counted, as in the 2s bands of N, O and F, is left out, so its count can be short.", "Energies are from the Fermi level, and states are counted down to −12 eV, or −17 for In 5s. A shell may have gaps between its marks, so its centre is a mean and needn't be a level. Weight in a distant band can pull a mark far out, and the centre too.", "The U lowers the filled states of the shell that it acts on and raises the empty ones, so these figures depend on its size.", "Densities of states are of both spins, and are converged to about 5%, except beside narrow peaks and in dips. Those at the Fermi level are averaged over about 0.1 eV, so beside a steep edge they take in its tail.", "The rest of the states lies in shells that aren't named, such as most elements' outer s, or in no orbital, as between the atoms. Most metals' empty p shells aren't projected on, so their neighbours' counts and shares take in part of that weight.", "These states are calculated without spin–orbit coupling, which would split In 5p.", "The remaining notes are on the crystal's structure and ground state.", "r²SCAN+U can choose the wrong magnetic order, or give one to a crystal that really has none."], "caution": "The crystal's structure or ground state is in some doubt; see the notes after the results.", "structure": {"cell": {"a": 5.297, "b": 3.156, "c": 5.609, "beta": 107.86}, "sites": [["Na", "1a", 0, 0, 0], ["Na", "1e", 0.5, 0.5, 0], ["Ni", "1f", 0, 0.5, 0.5], ["In", "1g", 0.5, 0, 0.5], ["O", "2m", 0.2251, 0, 0.7084], ["O", "2n", 0.235, 0.5, 0.2966]], "relaxed_in": "r²SCAN+U (U = 2.4 eV on Ni)", "starting_structure": "a calculated one from the Alexandria database"}, "values": {"filled_shells": {"Ni 3d": {"electrons_per_atom": 8.1, "centre_eV": -3.51, "lower_mark_eV": -5.3, "upper_mark_eV": -1.6}, "In 5s": {"electrons_per_atom": 0.6, "centre_eV": -5.2, "lower_mark_eV": -6.1, "upper_mark_eV": -3.0}, "In 5p": {"electrons_per_atom": 0.7, "centre_eV": -3.75, "lower_mark_eV": -5.2, "upper_mark_eV": -1.8}, "O 2p": {"electrons_per_atom": 5.1, "centre_eV": -2.67, "lower_mark_eV": -5.0, "upper_mark_eV": -1.0}}, "states_at_the_fermi_level_per_eV_per_atom": 0.12, "mean_states_per_eV_per_atom_in_ranges_from_the_fermi_level": {"−1.5 to 0 eV": 0.51, "−0.3 to 0 eV": 0.1, "0 to 0.3 eV": 0.1, "0 to 1.5 eV": 0.084}, "shares_at_the_fermi_level_percent": {"O 2p": 72, "Ni 3d": 24, "In 5p": 1, "the rest": 3}, "states_at_the_fermi_level_per_eV_per_atom_of_its_element": {"Ni 3d": 0.23, "In 5s": 0.0, "In 5p": 0.013, "O 2p": 0.18}}, "ground_state": {"method": "r²SCAN+U", "program": "our DFT code", "energy_above_hull_meV_per_atom": 65, "magnetic_order": "ferromagnetic", "kind_of_order_is_decided_in_this_method": false}, "notes_on_the_results": {"notes": ["Within 1.5 eV of the Fermi level the density of states, per eV and atom and averaged over about 0.1 eV, is highest (1.04) at −1.25 eV. Within 1.5 eV of the Fermi level it is lowest (0.000) at +1.25 eV.", "The remaining notes are on the crystal's structure and ground state.", "The magnetic order is undecided, since the lowest states are too close to rank with confidence.", "The electrons with a U may settle in several states, and this is the lowest that a search found in this cell.", "The crystal comes out as a metal with its U, which suits insulators: a U favours moments, and an order of charges or orbitals that would open a gap can be missed."]}, "run_times": {"this_property": ["Our DFT code, r²SCAN+U single point with density of states (8 atoms, 539 k-points, 3,276-point k-mesh for the density of states, spin-polarised): 78 s on 16 vCPUs (Intel Xeon)."]}}